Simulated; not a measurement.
{"molecule": "Si(CF3)2", "what": "The cross section and rate for the ionisation of bis(trifluoromethyl)silicon by electrons, with its polarisability, in the gas", "formula": "C2F6Si", "ligands": {"CF3": "trifluoromethyl"}, "about": "Each species is calculated as one molecule in vacuum, in its lowest form found. Molecules are chosen to fill series, and some have never been made.", "series": ["The ions of M(CF3)2, in the gas", "The ions of Si(CF3)X, in the gas", "The ions of SiX2, in the gas", "The ions of SiH₂₋ₙ(CF3)ₙ, in the gas", "The ions of SiMe₂₋ₙ(CF3)ₙ, in the gas", "The ions of Si(CF3)ₙ, in the gas", "The ions of Si(CF3)₂₋ₙFₙ, in the gas", "The ions of Si(CF3)₂₋ₙClₙ, in the gas"], "method": {"structure": "The lowest form found of the neutral, a singlet, from starts that the learned potential OrbMol-v2 proposed. It was relaxed in ωB97X-D3(BJ), in PySCF.", "cross_section": "The binary-encounter-Bethe (BEB) model of Kim and Rudd (Phys. Rev. A 50, 3954), a formula with no fitted constant, on the binding and kinetic energies of Hartree–Fock orbitals from PySCF 2.15.1. Those are in def2-TZVP. The level with the largest share (95%) of the orbital that ωB97X-D3(BJ)'s ion lacks is moved to ωB97M-V's vertical ionisation energy, as is any that lies above that, and the others keep Hartree–Fock's energies, which are often too deep. The rates depend strongly on those levels, so they're rougher than the peak. It's the total over all the ions that a collision gives, but leaves out excitation followed by autoionisation. Orbitals of like energies are listed together. Atoms beyond Ne have that basis uncontracted, and SBKJC core potentials, after Huo and Kim (Chem. Phys. Lett. 319, 576). Ionisation from those cores is left out.", "on_G₀W₀'s_levels": "The same sum, on ωB97X-D3(BJ)'s orbitals in that basis, with their binding energies from PySCF's G₀W₀ (density-fitted, by analytic continuation), and with no level moved. Each estimates a band of the photoelectron spectrum, without spin–orbit coupling, though beyond about 20 eV a real band often breaks up into satellites. Levels that DFT puts deeper than 40 eV only keep DFT's energies, and are marked so. A level's make-up is Löwdin's, in the free atoms' orbitals.", "dipole_and_polarisability": "ωB97M-V without its VV10 term, in PySCF, with all electrons in x2c-TZVPPall and diffuse functions. The polarisability is the electronic part alone, from the dipole in small static fields."}, "checks_against_measurements": ["On 13 measured peak cross sections of main-group molecules (etchants, CO2 and halides of Si, Ga, Ge and Sn), BEB on Hartree–Fock's levels is off by a mean of 1.54 Å² (20.6%), and it misses the limits that were set beforehand (20% in values, 50% in their differences, and 85% of those with the right sign). Its mean signed error is -9.8%, and its largest is 3.71 Å². Its differences between related molecules are 38% off, and 10 of the 11 that are clearly not zero have the right sign. On those 13, BEB on G₀W₀'s levels is off by 22.7%, and misses the limits too. On 7 more (alcohols, oxides of nitrogen and C2H2), which are too few to judge, the two are off by 12.5% and 20.6%, or 16.1% and 19.5% with a rough value for SiMe4.", "The rates, and the cross sections away from the peak, aren't checked.", "On 240 measured photoelectron bands up to 20 eV, of 50 small closed-shell molecules with no metal (matched in order), G₀W₀ is off by a mean of 0.24 eV (1.6%) and at most 1.0 eV, which passes the limit of 3% that was set beforehand. On 58 measured first bands of closed shells, many with heavy atoms, G₀W₀ is off by a mean of 0.15 eV (1.3%) and at most 0.5 eV, which passes the limit of 3% that was set beforehand. Radicals' aren't checked.", "On 16 measured polarisabilities (of hydrides, halides, three metallocenes and OsO4), ωB97M-V is off by a mean of 0.31 Å³ (3.6%), which passes the limit of 6% that was set beforehand, as do its trends. It had no case like this one, so this counts as unchecked."], "vertical_ionisation_energy_eV": {"ωB97M-V": 10.46, "PBE0-D3(BJ)": 10.26, "r²SCAN-D4": 10.05, "B2GP-PLYP-D3(BJ)": 10.46, "CCSD(T)": 10.64}, "Hartree–Fock_orbitals_[binding_eV,kinetic_eV,electrons]": [[10.9, 25.0, 2, "moved to the ionisation energy"], [13.7, 60.8, 2], [17.4, 58.6, 2], [18.0, 93.9, 6], [18.4, 90.1, 6], [19.5, 84.7, 8], [22.0, 69.4, 2], [22.5, 74.3, 8], [23.5, 54.9, 2], [26.4, 79.2, 2], [27.0, 69.9, 2], [44.6, 105.3, 8], [47.1, 91.8, 4], [312.9, 436.5, 4], [716.9, 1013.4, 12]], "BEB_cross_section_Å²": {"12 eV": 0.212, "15 eV": 0.666, "20 eV": 1.63, "30 eV": 4.74, "50 eV": 8.45, "70 eV": 10.1, "100 eV": 10.8, "200 eV": 9.89, "500 eV": 6.54, "1000 eV": 4.17}, "its_peak": {"eV": 112, "Å²": 10.8}, "BEB_rate_coefficient_for_Maxwellian_electrons_m³_per_s": {"kT = 2 eV": {"value": 1.1e-16, "with_the_methods'_highest_and_lowest_ionisation_energies": [9.7e-17, 1.4e-16]}, "kT = 3 eV": {"value": 9.4e-16, "with_the_methods'_highest_and_lowest_ionisation_energies": [8.8e-16, 1.1e-15]}, "kT = 5 eV": {"value": 7.1e-15, "with_the_methods'_highest_and_lowest_ionisation_energies": [6.9e-15, 7.8e-15]}, "kT = 10 eV": {"value": 4.7e-14, "with_the_methods'_highest_and_lowest_ionisation_energies": [4.7e-14, 4.9e-14]}}, "on_G₀W₀'s_levels": {"G₀W₀_levels_[binding_eV,kinetic_eV,electrons,make-up]": [[10.7, 31.7, 2, "45% Si 3p, 25% Si 3s"], [12.4, 66.4, 2, "47% F 2p, 20% C 2p"], [15.4, 96.4, 4, "100% F 2p"], [15.8, 81.6, 4, "86% F 2p"], [15.8, 94.4, 2, "99% F 2p"], [16.2, 79.9, 2, "87% F 2p"], [16.2, 89.9, 2, "97% F 2p"], [17.0, 84.9, 8, "99% F 2p"], [19.4, 64.1, 2, "64% F 2p, 26% C 2p"], [20.3, 76.1, 8, "74% F 2p"], [21.0, 51.2, 2, "47% F 2p, 33% C 2p"], [23.6, 83.2, 2, "56% F 2p, 21% C 2s"], [23.8, 70.1, 2, "42% F 2p, 22% C 2s"], [38.2, 105.8, 8, "82% F 2s"], [40.8, 90.1, 4, "69% F 2s"], [286.3, 435.9, 4, "100% C 1s", "DFT's"], [675.1, 1012.8, 12, "100% F 1s", "DFT's"]], "BEB_cross_section_Å²": {"12 eV": 0.15, "15 eV": 0.619, "20 eV": 2.24, "30 eV": 6.12, "50 eV": 10.3, "70 eV": 12.1, "100 eV": 12.8, "200 eV": 11.5, "500 eV": 7.55, "1000 eV": 4.79}, "its_peak": {"eV": 106, "Å²": 12.8}, "BEB_rate_coefficient_for_Maxwellian_electrons_m³_per_s": {"kT = 2 eV": 1e-16, "kT = 3 eV": 1.1e-15, "kT = 5 eV": 8.8e-15, "kT = 10 eV": 6e-14}, "agreement": "Its first level, at 10.69 eV, is 2% above ωB97M-V's vertical ionisation energy. Its peak is 18% above that on Hartree–Fock's levels, and its rate at kT = 3 eV is 12% above theirs."}, "in_ωB97M-V": {"dipole_moment_D": 2.11, "mean_polarisability_Å³": 8.94}, "atoms_in_ωB97X-D3(BJ)_Å": "Si 0.000 0.000 0.000; F 0.834 0.340 -2.617; C 0.886 1.004 -1.442; F 0.115 2.121 -1.588; F 2.155 1.403 -1.275; F 2.088 0.447 1.576; C 0.864 1.036 1.432; F 1.062 2.349 1.255; F 0.224 0.891 2.613", "run_times": ["ωB97X-D3(BJ) relaxations of a neutral species, with its vibrations, and its single points in four functionals and with spin–orbit coupling, and its ions at that structure, its Hartree–Fock orbitals and its dipole in small fields, in PySCF (9 atoms): 503 s on 8 vCPUs (AMD EPYC).", "ωB97X-D3(BJ) single points of a neutral and its cation, with the neutral's Hartree–Fock orbitals and G0W0 levels, in PySCF (9 atoms): 90 s on 8 vCPUs (Intel Xeon)."]}